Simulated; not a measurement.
{"formula": "C12H26O2", "space_group": "P2_1/c", "property": "relaxed structure and formation energy", "method": {"name": "r²SCAN+rVV10", "program": "dft", "known_error": "On molecular and organic crystals with hydrogen in our tests, none with a Hubbard U, it put 14 formation energies 0.1 eV per atom below their measured enthalpies, and made volumes 5% too small, on average. Its competing phases and elements may have used any of our builds. Put on one zero, their energies agreed within 0.13 meV per atom in nine of ten, but about one magnetic run in fifty ended in another state."}, "notes": ["The hull is built from a list of measured and predicted phases of these elements, in the same method. Most of those were relaxed by a learned potential and then loosely by DFT, which in a few left the potential's cell as it was.", "The formation energy leaves out zero-point energy, which matters with so much hydrogen.", "The cohesive energy is relative to free atoms, and not to free molecules.", "An organic compound can lie far above the hull and still keep, since its bonds change only over high barriers.", "The groups are judged by their atoms' distances, and leave out bonds to metals.", "A label such as C1 counts that element's sites, in the structure's order.", "The formation energy is relative to graphite, H₂ molecules and O₂ molecules.", "Our list of phases has no other structure of this formula, so none was compared.", "In a crystal of molecules, the gap in r²SCAN+rVV10 was typically 35 to 45% narrower than by G₀W₀ in our tests."], "structure": {"cell": {"a": 4.681, "b": 5.042, "c": 24.008, "beta": 93.04}, "sites": [["C", "4e", 0.0476, -0.0051, 0.1203], ["C", "4e", 0.1349, 0.2364, 0.5979], ["C", "4e", 0.143, 0.5168, 0.3305], ["C", "4e", 0.2278, 0.2519, 0.8089], ["C", "4e", 0.3215, 0.257, 0.5481], ["C", "4e", 0.4069, 0.5108, 0.0249], ["H", "4e", 0.0575, 0.6207, 0.9139], ["H", "4e", 0.0624, 0.1191, 0.9134], ["H", "4e", 0.0304, 0.6282, 0.2969], ["H", "4e", 0.036, 0.1348, 0.2953], ["H", "4e", 0.2396, 0.6193, 0.6329], ["H", "4e", 0.2082, 0.1281, 0.0149], ["H", "4e", 0.2477, 0.124, 0.6315], ["H", "4e", 0.2138, 0.6254, 0.0131], ["H", "4e", 0.3369, 0.6292, 0.3427], ["H", "4e", 0.3408, 0.1339, 0.3422], ["H", "4e", 0.5146, 0.1282, 0.0598], ["H", "4e", 0.4756, 0.1078, 0.2521], ["H", "4e", 0.4798, 0.1261, 0.442], ["O", "4e", 0.4087, 0.2169, 0.7634]], "relaxed_in": "r²SCAN+rVV10", "before_relaxation": {"source": "a measured one from the Crystallography Open Database", "space_group": "P2_1/c", "cell": {"a": 4.964, "b": 5.19, "c": 24.497, "beta": 90.75}, "sites": [["C", "4e", 0.0386, 0.0287, 0.1201], ["C", "4e", 0.1341, 0.215, 0.5973], ["C", "4e", 0.1462, 0.5553, 0.3315], ["C", "4e", 0.2392, 0.1986, 0.8094], ["C", "4e", 0.3137, 0.2417, 0.5478], ["C", "4e", 0.4102, 0.5136, 0.0247], ["H", "4e", 0.0192, 0.6159, 0.9129], ["H", "4e", 0.053, 0.0619, 0.9079], ["H", "4e", 0.0565, 0.6474, 0.3035], ["H", "4e", 0.0831, 0.2061, 0.2968], ["H", "4e", 0.193, 0.5669, 0.6318], ["H", "4e", 0.216, 0.1683, 0.0202], ["H", "4e", 0.2326, 0.1261, 0.6252], ["H", "4e", 0.2587, 0.6145, 0.0135], ["H", "4e", 0.3026, 0.6487, 0.3432], ["H", "4e", 0.3262, 0.2049, 0.3373], ["H", "4e", 0.4679, 0.1586, 0.0583], ["H", "4e", 0.4722, 0.1784, 0.2511], ["H", "4e", 0.4904, 0.1057, 0.4481], ["O", "4e", 0.4148, 0.1588, 0.7652]]}}, "values": {"formation_energy_eV_per_atom": -0.273, "energy_above_hull_meV_per_atom": 64, "cohesive_energy_eV_per_atom": 4.25, "band_gap_eV": 6.22, "gap_is_direct": false, "least_direct_gap_eV": 6.3, "density_g_per_cm3": 1.19, "volume_Å3_per_atom": 7.07, "magnetic_order": "none", "covalent_groups_of_non_metals_per_formula_unit": {"C12H26O2": 1}, "dimensions_of_bonding": 0, "is_polar": false, "nearest_neighbours_Å": {"H–O": 0.98, "C–H": 1.09}, "neighbours": {"C1, C2, C3, C5 and C6": "2 H at 1.09 to 1.10 Å (105 to 107° apart) and 2 C at 1.51 to 1.52 Å (C–C–C 112 to 114°)", "C4": "2 H at 1.10 Å (107° apart), 1 O at 1.43 Å and 1 C at 1.51 Å (O–C–C 109°)", "H1, H2, H3, H4, H5, H6, H7, H8, H9, H10, H11 and H13": "1 C at 1.09 to 1.10 Å", "H12": "1 O at 0.98 Å, facing 1 O at 1.77 Å (O–H···O 176°)", "O": "1 H at 0.98 Å and 1 C at 1.43 Å"}, "lowest_mixture_of_other_formulas": [{"formula": "CH4", "space_group": "I-43m", "share_of_atoms": 0.688, "formation_energy_eV_per_atom": -0.258, "structure_is_from": "the Materials Project"}, {"formula": "C", "share_of_atoms": 0.163}, {"formula": "H2O", "space_group": "R-3", "share_of_atoms": 0.15, "formation_energy_eV_per_atom": -1.067, "structure_is_from": "the Materials Project"}], "energy_above_that_mixture_meV_per_atom": 64}, "measured": ["Measured at 296 K: a = 4.964 Å, b = 5.190 Å, c = 24.497 Å and β = 90.75° (Nakamura and Setodoi, Acta Crystallographica C, 1997; COD 2006892). The relaxed volume is 10.3% smaller. In the measured cell, the relaxed fractional coordinates put the farthest atom 0.44 Å from its measured place."], "notes_on_the_results": {"notes": ["DFT reaches this structure both by itself and after a learned potential has taken the relaxation's first steps. No distortion of lower symmetry was looked for, except any that an order of spins or orbitals brings, so the crystal may be unstable against one.", "Its volume ends 10% smaller than in the measured structure from which it began. The calculation leaves out thermal and zero-point expansion.", "The strongest bonds, judged by their lengths, form separate C₁₂H₂₆O₂ groups, and the shortest contact between those is H–O at 1.77 Å. Between atoms other than H it is O–O at 2.75 Å.", "No moments survive from a start with parallel spins.", "The band gap is indirect, from the zone-boundary point k = (0.5, 0, 0) to a point near k = (0.14, 0, −0.17). The least direct gap lies at a point near k = (0.17, 0, 0). Here k is in the reciprocal axes of the conventional cell."]}, "run_times": {"relaxation_and_ground_state": ["The learned potential PET-MAD, first guess at the structure, which DFT may not use (80 atoms): 39 s on 4 vCPUs (AMD EPYC).", "r²SCAN+rVV10 single point, 2 runs (80 atoms, 25 k-points, spin-polarised): 10 to 11 s each on 16 vCPUs (AMD EPYC).", "r²SCAN+rVV10 relaxation, 5 runs (80 atoms): from 9 s (25 k-points, 2 steps) to 36 s (84 k-points, 2 steps) on 16 vCPUs, summing to 97 s.", "r²SCAN+rVV10 single point with band energies, 2 runs (80 atoms, 25 k-points): 10 s (bands at 17 k-points) and 16 s (bands at 57 k-points) on 16 vCPUs (AMD EPYC).", "Together these used 41 vCPU-minutes."]}}